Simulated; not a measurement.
{"material": "amorphous Si₆₄Al₃₆ oxynitride with 10% N", "family": "silicate glasses and oxynitrides", "design": {"base": "Al", "second": "Si", "second_percent": 64, "third": null, "third_percent": 0, "fourth": null, "fourth_percent": 0, "nitrogen": 10}, "nominal_atomic_percent": {"Al": 13.17, "N": 6.34, "O": 57.07, "Si": 23.41}, "method": "One cell of this glass, which learned potentials quenched from the melt and DFT then relaxed. One cell's values scatter about the glass's. Springs kept the hot anions from pairing. So fast a quench leaves more disorder than a real glass has, and the composition may really crystallise or unmix. VASP then calculated the cells in r²SCAN+rVV10 at one k-point, without spin. A cell counts as relaxed if no force is over 0.15 eV/Å. A learned potential proposes how the ions follow a strain or a field, and directions in which it slides are pinned. That can leave one cell's modulus a fifth too high. The moduli are Voigt's averages, an upper bound. Neighbours are counted within 1.32 times the cation's usual distance to its three nearest anions, and their means are over the cations. The mean bond length averages each kind of bond's median. The formation energy is from the elements' crystals and molecules, whose runs had their own cutoff and k-meshes, with no correction. The electrons' responses are plain r²SCAN's. The spectrum is of independent electrons on a finer mesh, with the empty bands raised by HSE06's shift. Tauc's line is fitted where α is 30,000 to 200,000 per cm, and no gap is given where it ends well below the cells' lowest transitions. The index is at 633 nm, from ε∞ in a finite field, with that spectrum's dispersion.", "check_against_measurements": {"summary": "Against measurements on dense films and bulk glasses of oxides and oxynitrides, this method's mean error, and its root-mean-square error in a change, were: density 1% low and 5% (45 cases); Young's modulus 18% low and 21% (29 cases); index 1% high and 3% (34 cases); dielectric constant κ 3% low and 37% (76 cases); Tauc gap 13% low and 23% (31 cases, and 1 with no value). Over amorphous materials of all sorts, they were 1% high and 2% for 50 bond lengths, and 1% high and 13% for 53 coordination numbers. No formation energy or thermal conductivity was compared.", "properties": {"density": {"bar": "met", "least_change_taken_as_resolved": "12%"}, "Young's modulus": {"bar": "missed, with an error in a change of 21% (23% among films), against a bar of 11% and 64% for predicting no change", "least_change_taken_as_resolved": "26%"}, "refractive index": {"bar": "missed, with an error in a change of 4.1% among films, against a bar of 3.5% and 19% for predicting no change", "least_change_taken_as_resolved": "7%"}, "dielectric constant κ": {"bar": "missed, with an error in a change of 37% (45% among films), against a bar of 15% and 90% for predicting no change", "least_change_taken_as_resolved": "57%"}, "Tauc gap": {"bar": "missed, with an error in a change of 23%, against a bar of 9% and 39% for predicting no change", "least_change_taken_as_resolved": "26%"}, "mean bond length": {"bar": "missed, with an error in a change of 2.7% among films, against a bar of 2% and 22% for predicting no change", "least_change_taken_as_resolved": "4%"}, "mean coordination number": {"bar": "missed, with an error in a change of 13% (15% among films), against a bar of 10% and 69% for predicting no change", "least_change_taken_as_resolved": "17%"}}}, "atoms_in_the_cell": {"Al": 12, "N": 6, "O": 55, "Si": 23}, "density_g_per_cm3": 2.738, "youngs_modulus_gpa": 128.578, "mean_coordination": 4.171, "mean_bond_length_angstrom": 1.697, "formation_energy_ev_per_atom": -2.813, "bulk_modulus_gpa": 78.956, "shear_modulus_gpa": 52.327, "failures": [], "structure_from_the_learned_potential": {"cubic_cell_side_angstrom": 10.56, "positions_angstrom": {"Al": [[6.363, 0.37, 9.234], [4.053, 7.995, 5.797], [3.519, 2.764, 2.892], [0.738, 5.286, 4.04], [2.531, 9.264, 8.169], [4.181, 0.809, 0.981], [6.66, 8.728, 4.259], [4.791, 5.821, 7.366], [8.961, 1.433, 9.811], [5.689, 8.904, 7.603], [7.196, 4.383, 2.454], [3.033, 5.605, 1.868]], "N": [[7.565, 2.629, 9.159], [8.29, 3.345, 3.524], [1.405, 0.245, 8.134], [3.802, 4.56, 3.142], [0.165, 1.176, 10.42], [4.317, 9.57, 1.398]], "O": [[0.334, 1.1, 5.662], [7.219, 5.976, 1.869], [9.697, 5.9, 4.045], [4.504, 0.602, 5.184], [4.004, 1.969, 7.444], [0.347, 3.486, 4.179], [5.692, 1.308, 10.539], [9.653, 9.727, 7.308], [8.054, 10.46, 9.239], [5.385, 7.333, 0.33], [2.994, 4.958, 0.278], [6.586, 3.507, 1.131], [3.08, 8.414, 9.611], [8.474, 1.169, 0.936], [6.489, 1.972, 4.918], [7.723, 8.393, 1.044], [10.437, 7.741, 5.718], [6.438, 5.607, 7.867], [10.044, 9.623, 1.606], [0.687, 6.261, 7.772], [9.495, 1.637, 7.839], [9.639, 8.541, 9.773], [6.312, 4.538, 4.247], [1.703, 5.911, 5.307], [7.514, 8.22, 7.989], [4.559, 6.15, 5.493], [1.872, 3.071, 6.288], [8.249, 8.116, 4.227], [3.551, 4.664, 7.703], [5.832, 8.617, 5.797], [2.964, 0.485, 10.257], [10.375, 1.568, 2.646], [1.25, 5.476, 2.31], [3.69, 8.672, 4.198], [5.76, 7.844, 2.887], [4.858, 3.523, 9.702], [8.278, 6.382, 6.207], [4.602, 7.503, 7.581], [4.343, 3.571, 5.523], [5.497, 9.395, 9.405], [3.944, 9.828, 7.237], [3.373, 2.522, 1.129], [2.348, 1.943, 3.893], [3.26, 7.267, 2.044], [9.832, 4.116, 1.683], [2.191, 2.775, 9.375], [6.553, 10.299, 3.603], [2.278, 8.083, 6.718], [4.82, 1.536, 2.772], [9.783, 4.06, 8.095], [7.945, 3.438, 6.37], [9.91, 6.959, 1.333], [8.811, 6.242, 8.841], [0.315, 5.297, 10.197], [6.098, 0.327, 7.464]], "Si": [[4.657, 4.824, 4.539], [4.63, 0.663, 6.768], [3.326, 3.5, 10.312], [7.714, 6.528, 7.696], [9.969, 0.683, 1.319], [0.036, 0.53, 7.189], [5.624, 0.92, 4.05], [8.559, 3.039, 7.811], [10.236, 5.465, 8.731], [9.791, 3.047, 2.939], [9.142, 7.067, 4.993], [3.38, 3.344, 6.825], [8.791, 9.183, 8.561], [0.008, 5.496, 1.201], [6.243, 2.899, 10.279], [1.135, 6.976, 6.382], [4.414, 8.648, 10.485], [1.276, 2.276, 5.008], [1.672, 1.183, 9.597], [9.333, 8.385, 0.835], [6.55, 7.347, 1.469], [7.34, 3.303, 4.876], [4.115, 8.451, 2.67]]}}, "structure_relaxed_by_dft": {"cubic_cell_side_angstrom": 10.545, "positions_angstrom": {"Al": [[6.355, 0.363, 9.232], [4.048, 7.998, 5.801], [3.512, 2.77, 2.877], [0.741, 5.269, 4.026], [2.528, 9.244, 8.159], [4.184, 0.818, 0.975], [6.653, 8.718, 4.257], [4.771, 5.815, 7.367], [8.961, 1.425, 9.796], [5.686, 8.891, 7.596], [7.173, 4.383, 2.467], [3.027, 5.608, 1.853]], "N": [[7.568, 2.626, 9.151], [8.264, 3.32, 3.518], [1.405, 0.235, 8.112], [3.817, 4.564, 3.122], [0.184, 1.17, 10.409], [4.302, 9.565, 1.399]], "O": [[0.316, 1.091, 5.643], [7.214, 5.975, 1.881], [9.687, 5.886, 4.036], [4.479, 0.607, 5.177], [3.999, 1.975, 7.436], [0.332, 3.478, 4.18], [5.696, 1.313, 10.528], [9.625, 9.705, 7.284], [8.045, 10.445, 9.227], [5.37, 7.322, 0.339], [2.998, 4.966, 0.262], [6.573, 3.513, 1.134], [3.062, 8.395, 9.603], [8.472, 1.158, 0.934], [6.456, 1.978, 4.926], [7.714, 8.386, 1.041], [10.439, 7.736, 5.695], [6.423, 5.579, 7.845], [10.045, 9.601, 1.604], [0.686, 6.264, 7.761], [9.487, 1.624, 7.842], [9.63, 8.521, 9.753], [6.305, 4.541, 4.252], [1.707, 5.882, 5.298], [7.496, 8.199, 7.987], [4.543, 6.155, 5.493], [1.856, 3.057, 6.284], [8.241, 8.111, 4.212], [3.521, 4.669, 7.704], [5.828, 8.614, 5.794], [2.999, 0.496, 10.204], [10.37, 1.559, 2.645], [1.254, 5.447, 2.301], [3.677, 8.677, 4.207], [5.745, 7.841, 2.892], [4.86, 3.519, 9.674], [8.276, 6.379, 6.2], [4.606, 7.496, 7.585], [4.325, 3.582, 5.522], [5.484, 9.381, 9.398], [3.937, 9.812, 7.226], [3.366, 2.528, 1.116], [2.346, 1.957, 3.885], [3.24, 7.268, 2.051], [9.813, 4.1, 1.681], [2.187, 2.779, 9.346], [6.539, 10.29, 3.604], [2.289, 8.066, 6.706], [4.806, 1.535, 2.762], [9.794, 4.046, 8.063], [7.936, 3.429, 6.367], [9.901, 6.941, 1.33], [8.79, 6.209, 8.833], [0.317, 5.272, 10.179], [6.089, 0.325, 7.46]], "Si": [[4.646, 4.83, 4.534], [4.62, 0.666, 6.763], [3.324, 3.504, 10.28], [7.698, 6.509, 7.685], [9.971, 0.674, 1.316], [0.033, 0.517, 7.172], [5.604, 0.924, 4.047], [8.557, 3.033, 7.803], [10.229, 5.452, 8.713], [9.764, 3.029, 2.934], [9.138, 7.062, 4.979], [3.36, 3.347, 6.823], [8.775, 9.165, 8.547], [0.008, 5.477, 1.196], [6.247, 2.903, 10.265], [1.145, 6.96, 6.365], [4.398, 8.637, 10.475], [1.261, 2.269, 4.997], [1.681, 1.176, 9.57], [9.328, 8.367, 0.834], [6.541, 7.343, 1.476], [7.325, 3.299, 4.876], [4.096, 8.453, 2.677]]}}, "run_times": ["melt and quench on the learned potential PET-MAD-S 1.6 (with VASP's single points, to correct its pressure), 6 runs (96 to 101 atoms): 5,903 to 10,333 s each on 4 vCPUs (AMD EPYC).", "r²SCAN+rVV10 relaxation in VASP, 6 runs (96 to 101 atoms): 230 to 440 s each on 16 vCPUs (AMD EPYC, Intel Xeon).", "r²SCAN response to a field in VASP, 4 runs (96 to 101 atoms): 594 to 1,672 s each on 16 vCPUs (AMD EPYC, Intel Xeon).", "r²SCAN+rVV10 force constants in VASP, 4 runs (96 to 101 atoms): 362 to 1,010 s each on 16 vCPUs (AMD EPYC, Intel Xeon).", "r²SCAN+rVV10 elastic constants in VASP, 6 runs (96 to 101 atoms): 547 to 1,157 s each on 16 vCPUs (AMD EPYC, Intel Xeon).", "HSE06 levels in VASP, 4 runs (96 to 101 atoms): 84 to 161 s each on 16 vCPUs (AMD EPYC, Intel Xeon).", "r²SCAN optical spectrum in VASP, 4 runs (96 to 101 atoms): 323 to 688 s each on 16 vCPUs (AMD EPYC, Intel Xeon)."]}